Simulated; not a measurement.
{"formula": "Zn2InTaN4", "space_group": "Pmn2_1", "property": "effective masses", "method": {"name": "r²SCAN without spin–orbit coupling or phonons, as the bare bands' conductivity masses, averaged over each edge's carriers at 300 K", "program": "The DFT code and BoltzTraP2 26.3.1", "known_error": "In our tests against HSE06 with spin–orbit coupling, r²SCAN's mean masses were 8% off for the electrons of 12 semiconductors and 13% off for the holes of nine, which were mostly too light."}, "notes": ["A carrier's mass is the harmonic mean over directions.", "The distance to the next band is the least at one k-point, among the states within 0.1 eV of the edge.", "Coordinates of k are in the reciprocal axes of the conventional cell.", "The remaining notes are on the crystal's structure and ground state.", "The gap in r²SCAN is typically 20 to 30% too narrow, by our tests."], "structure": {"cell": {"a": 6.777, "b": 5.769, "c": 5.419}, "sites": [["Zn", "4b", 0.249, 0.1678, 0], ["In", "2a", 0, 0.3282, 0.4992], ["Ta", "2a", 0, 0.6768, 0.0015], ["N", "2a", 0, 0.3522, 0.8986], ["N", "2a", 0, 0.6815, 0.3596], ["N", "4b", 0.2342, 0.8355, 0.8777]], "relaxed_in": "r²SCAN", "starting_structure": "a calculated one from the Alexandria database"}, "values": {"electron_mass_mₑ": 0.56, "electron_masses_by_direction_mₑ": {"along a": 0.48, "along c": 0.59, "along b": 0.61}, "electron_density_of_states_mass_mₑ": 0.55, "effective_density_of_conduction_states_at_300_K_per_cm3": 1e+19, "conduction_bottom_at": "Γ", "distance_to_the_next_conduction_band_eV": 1.46, "hole_mass_mₑ": 1.5, "hole_masses_by_direction_mₑ": {"along a": 1.4, "along b": 1.5, "along c": 1.8}, "hole_density_of_states_mass_mₑ": 1.4, "effective_density_of_valence_states_at_300_K_per_cm3": 4.3e+19, "valence_top_at": "zone-boundary point k = (0, 0.5, 0)", "distance_to_the_next_valence_band_eV": 0.35}, "ground_state": {"method": "r²SCAN", "program": "dft", "energy_above_hull_meV_per_atom": 0, "magnetic_order": "none"}, "run_times": {"this_property": ["r²SCAN single point with band energies (16 atoms, 48 k-points, bands at 54 k-points): 20 s on 4 vCPUs (AMD EPYC).", "r²SCAN single point with band energies, 4 runs (16 atoms, 48 k-points): from 18 s (bands at 231 k-points) to 38 s (bands at 320 k-points) on 16 vCPUs (AMD EPYC), summing to 97 s.", "BoltzTraP2, band interpolation and Boltzmann transport (16 atoms, 5 bands, 445 irreducible k-points): 5 s on 4 vCPUs (AMD EPYC).", "Together these used 28 vCPU-minutes."]}}